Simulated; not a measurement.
{"property": "adsorption energy", "adsorbate": "BF3", "adsorbate_name": "boron trifluoride", "adsorbate_formula": "BF3", "surface": "bare monoclinic ZrO₂(-111)", "series": ["Adsorption of compounds of B on bare monoclinic ZrO₂(-111), changing the ligands", "Adsorption of the compounds MF3 on bare monoclinic ZrO₂(-111), changing the central atom M", "Adsorption of BF3 on bare oxides, changing the oxide", "Adsorption of BF3 on monoclinic ZrO₂(-111), changing how the surface is ended"], "definition": "The energy of the slab with one adsorbate, less those of the relaxed clean slab and the free adsorbate, so that a negative one means binding. It has no zero-point, thermal or spin–orbit term.", "method": "Plane-wave PAW DFT, with a dipole correction and Gaussian smearing of 0.01 eV, extrapolated to none. r²SCAN+rVV10 relaxed the slabs at a cutoff of 570 eV with the Γ point. rev-vdW-DF2, RPBE-D3, HSE06-D3 and ωB97M-V are self-consistent single points on those structures, at 510 eV (570 for ωB97M-V). D3 is the dftd3 library's, with zero damping for RPBE and Becke–Johnson damping for HSE06. The free adsorbate is in a box, at Γ. The DFT code's cutoffs are the middle of a smooth edge, and its single points have its search for lower electronic states. The slab's runs have no spin, and that with the adsorbate was tested for a magnetic state.", "slab": "The slab was cut from the bulk crystal, with 3 trilayers, of which the lowest is held. Its back is bare and relaxed. Its cell has 72 O and 36 Zr, and one adsorbate on one side, which is 0.75 per nm².", "search": "The learned potential PET-MAD with D3 and another learned potential proposed poses from 208 starts and 48 further moves. DFT took a few steps in 10 trials, and went on to relax 3. The search was for the whole molecule, and didn't look for its reactions, whose products may lie much lower. Starts were put in contact, so a barrier may lie between the gas and a structure here.", "known_errors": "Against 25 measured energies of small molecules on bare MgO, TiO₂ and ZnO, r²SCAN+rVV10 passed our check. It missed them by 0.12 eV on average (20% of their mean), always binding too strongly, and changes between like cases by 0.08 eV (23%). The other methods' errors in the energies were 9% in rev-vdW-DF2, 17% in RPBE-D3, 24% in HSE06-D3 and 19% in ωB97M-V. None of those adsorbates had B or F, so this case counts as unchecked. In 76 adsorptions of molecules on silicon and, less often, its oxide and nitride, mostly weak ones, the mean differences from our values corrected to CCSD(T) were 8% (0.05 eV) for r²SCAN+rVV10, 10% for rev-vdW-DF2, 12% for ωB97M-V, 15% for RPBE-D3 and 17% for HSE06-D3. In 70 random cases, two searches that were at least as thorough as this one differed by over 0.05 eV in five (by up to 1.2 eV, or about 50%), and in a sixth only one of them found a minimum with the molecule whole. So a lower structure is missed in a few per cent or more. In 25 cases, 1.3 to 2 times the area moved the energy by 0.02 eV on average (1%), and 0.19 at most. In 27 cases on nine crystalline faces, a slab half as thick again moved it by 0.01 eV on average (1%) and 0.08 at most, but on rutile TiO₂(110) the thickness moved it by up to 0.3 eV (12%).", "adsorption_energy_eV": {"r²SCAN+rVV10": -2.48, "rev-vdW-DF2": -2.1, "RPBE-D3": -1.7, "HSE06-D3": -2.37, "ωB97M-V": -2.54}, "agreement": "The 5 functionals agree on the sign. They span 0.84 eV, or 34% of r²SCAN+rVV10's value.", "log10_of_the_desorption_rate_per_s": {"about": "Only an estimate, which takes the binding energy for the barrier. Its prefactor of 1e16 per second is assumed, and could be off by two or three powers of ten. Each 0.1 eV of error in the energy is about another, and r²SCAN+rVV10 mostly binds too strongly, so the true rate is probably higher, and may lie outside the range. A reaction may come first.", "150 °C": {"r²SCAN+rVV10": -14, "range_over_the_functionals": [-14, -4]}, "300 °C": {"r²SCAN+rVV10": -6, "range_over_the_functionals": [-6, 1]}}, "in_r²SCAN+rVV10": {"geometry": {"about": "A bond here is a distance within 0.4 Å of the sum of two covalent radii, or 0.3 Å with H.", "binding": "Its B is bonded to 1 O of the surface; 2 of its F are each bonded to 1 Zr of the surface.", "bonds_to_the_surface": {"adsorbate B (which had bonds to 3 F) to surface O (which had bonds to 2 Zr)": {"ang": [1.41], "bond_index_ICOBI": [0.9]}, "adsorbate F (which had bonds to 1 B) to surface Zr (which had bonds to 6 O)": {"ang": [2.26, 2.32], "bond_index_ICOBI": [0.28, 0.24]}}, "height_of_its_lowest_F_over_the_outermost_O_ang": 0.68, "its_most_changed_bonds_free_and_adsorbed_ang": {"B–F": [[1.311, 1.497], [1.311, 1.468], [1.311, 1.342]]}, "angles_free_and_adsorbed_deg": {"at its bonded B": [[120.0, 120.0, 120.0], [105.1, 107.3, 111.7]]}, "largest_move_in_the_slab_but_for_H_ang": {"O": 0.45}, "shortest_distance_to_its_periodic_images_ang": 9.78}, "parts_of_the_energy_eV": {"straining_the_slab": 1.01, "straining_the_adsorbate": 2.59, "joining_the_two_in_those_shapes": -6.08}, "rVV10's_term_within_the_whole_eV": -0.26, "bader_charges_e": {"net_on_the_adsorbate's_atoms": -0.03, "at_its_closest_bonds_before_and_after": {"adsorbate B (which had bonds to 3 F)": [2.51, 2.5], "surface O (which had bonds to 2 Zr)": [-1.21, -1.49], "adsorbate F (which had bonds to 1 B)": [-0.84, -0.84], "surface Zr (which had bonds to 6 O)": [2.65, 2.7]}}, "dipole_of_the_free_adsorbate_debye": 0.0, "shift_of_the_vacuum_level_on_adsorption_eV": 0.59, "vibrations": {"about": "Harmonic and unscaled. The slab is fixed but for atoms bonded to the adsorbate (unless 6.5 or more times as heavy as their partner), so some modes are partly the slab's. The zero-point change is with all of it fixed. The adsorbed list has only modes with over 12% of their kinetic energy on the adsorbate. Modes against the surface are rough, and those under 100 cm⁻¹ aren't listed.", "free_per_cm": [1465, 1461, 886, 684, 477, 476], "adsorbed_per_cm": [1282, 1019, 825, 763, 596, 541, 501, 420, 360, 302, 283, 270, 263, 227, 220, 216, 193, 189, 131, 116, 111], "change_of_zero_point_energy_on_adsorption_eV": 0.03}, "other_relaxed_structures": [{"binding": "2 of its F are each bonded to 1 Zr of the surface; its B is bonded to 1 O of the surface.", "closest_bonds": ["adsorbate F (which had bonds to 1 B) to surface Zr (which had bonds to 6 O), 2.24 Å", "adsorbate B (which had bonds to 3 F) to surface O (which had bonds to 3 Zr), 1.43 Å"], "energy_from_the_same_zero_eV": -2.33}, {"binding": "Its B is bonded to 1 O of the surface; 1 of its F is bonded to 1 Zr of the surface; 1 of its F is bonded to 2 Zr of the surface.", "closest_bonds": ["adsorbate B (which had bonds to 3 F) to surface O (which had bonds to 2 Zr), 1.43 Å", "adsorbate F (which had bonds to 1 B) to surface Zr (which had bonds to 6 O), 2.26 Å"], "energy_from_the_same_zero_eV": -2.28}], "structure": {"about": "In Å, from the slab's nearest atom, with z along the outward normal.", "cell_ang": [[11.97, 0.0, 0.0], [-4.981, 11.115, 0.0], [0.0, 0.0, 26.0]], "adsorbate": ["B 0.17 0.90 1.08", "F -1.17 1.48 1.21", "F 0.62 0.43 2.25", "F 1.05 2.04 0.68"], "nearest_atoms_of_the_slab": ["O 0.00 0.00 0.00", "Zr 1.46 2.95 -1.35", "Zr -1.82 0.83 -0.92", "O -0.57 2.39 -1.36", "O -2.91 2.72 -0.49", "O 3.46 2.57 -0.63", "O 1.91 0.97 -1.97", "O 0.34 4.74 -1.00", "Zr 0.97 -1.00 -1.56", "O -2.95 -1.10 -0.52", "O 2.78 -1.04 -0.49", "Zr -1.70 4.22 -1.21", "Zr 3.98 0.54 -1.17", "O -0.85 -0.16 -2.44"]}}, "orbital_levels_from_the_vacuum_eV": {"about": "A thin slab's edges differ from a thick crystal's, and may be those of either face. An empty level within 1.2 eV of the vacuum is left out.", "r²SCAN+rVV10": {"clean_slab_over_the_whole_zone": {"highest_filled": -6.85, "lowest_empty": -2.74}, "free_adsorbate": {"highest_filled": -10.54}, "with_the_adsorbate_on_the_mesh": {"highest_filled": -7.48, "lowest_empty": -3.3, "shares_of_those_on_the_adsorbate": [0.0, 0.0]}}, "HSE06": {"clean_slab_over_the_whole_zone": {"highest_filled": -7.54, "lowest_empty": -2.34}, "free_adsorbate": {"highest_filled": -11.84}, "with_the_adsorbate_on_the_mesh": {"highest_filled": -8.18, "lowest_empty": -2.92, "shares_of_those_on_the_adsorbate": [0.0, 0.0]}}}, "runs_below": "They are those on the slab with its adsorbate, and any that ran out of memory. The references' had like inputs, and are left out with their warnings. The first steps were stopped after six on purpose, which the DFT code can call a failure.", "run_times": ["relaxations with a learned potential, and not DFT (112 atoms): 21 s on one shared H100.", "search for poses with the learned potential PET-MAD-S 1.6.0 and D3 (112 atoms): 1,698 s on 16 vCPUs (AMD EPYC).", "r²SCAN+rVV10 first steps from several poses in the DFT code, 3 runs (112 atoms): 153 to 457 s each on 8 vCPUs (AMD EPYC).", "r²SCAN+rVV10 relaxation (112 atoms): 129 s on 8 vCPUs (AMD EPYC).", "r²SCAN+rVV10 forces at displaced structures, for vibrations, in the DFT code (112 atoms): 1,444 s on 8 vCPUs (AMD EPYC).", "r²SCAN+rVV10 single point, 3 runs (112 atoms): 235 to 341 s each on 8 vCPUs (AMD EPYC).", "rev-vdW-DF2 and RPBE single points (112 atoms): 58 s on 8 vCPUs (AMD EPYC).", "HSE06 single point (112 atoms): 14 s on one H200.", "ωB97M-V single point (112 atoms): 31 s on one H200."]}